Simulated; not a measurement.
{"formula": "MnHfSnO6", "space_group": "P4_2nm", "property": "magnetic ground state among collinear orders", "method": {"name": "r²SCAN+U (U = 1.7 eV on Mn)", "program": "dft", "known_error": "On oxides and halides with a U in our tests, it told rightly whether a magnet has a net moment or is an antiferromagnet in 158 of 184, missed measured ordered moments by 0.3 μB on average, and gave an order to 10 of 11 that really have none. Its competing phases and elements may have used one too. Put on one zero, their energies agreed within 0.13 meV per atom in nine of ten, but about one magnetic run in fifty ended in another state."}, "notes": ["The moments are spins alone, and a site's is that within a sphere whose radius is about 0.4 of its atom's shortest bond.", "The values with spin–orbit coupling rest on a further run, with no atom moved and the spins started along c. All the others leave it out.", "In our tests on oxides, the gap in r²SCAN with a U missed measured ones by 0.5 eV on average, and was about as often too wide as too narrow."], "caution": "Some of these results are doubtful; see the notes after them.", "structure": {"cell": {"a": 4.677, "c": 9.297}, "sites": [["Mn", "2a", 0, 0, 0], ["Hf", "2a", 0, 0, 0.3328], ["Sn", "2a", 0, 0, 0.6656], ["O", "4c", 0.1894, 0.1894, 0.1562], ["O", "4c", 0.1868, 0.1868, 0.8428], ["O", "4c", 0.2096, 0.2096, 0.4996]], "relaxed_in": "r²SCAN+U (U = 1.7 eV on Mn)", "starting_structure": "a calculated one from the Alexandria database"}, "values": {"magnetic_order": "antiferromagnetic", "kind_of_order_is_decided_in_this_method": true, "net_moment_μB_per_formula_unit": 0.0, "site_moments_μB": {"Mn": [2.65, -2.65]}, "with_spin_orbit": {"sizes_of_spin_moments_μB": {"Mn": 2.65}}, "without_it_on_the_same_k_points": {"sizes_of_spin_moments_μB": {"Mn": 2.65}}, "list_of_orders": [{"order": "the ground state's order (spins opposed in all of the Mn–Mn pairs at 4.68 Å and half at 5.70 Å)", "energy_meV_per_magnetic_atom": -0.6}, {"order": "parallel spins", "energy_meV_per_magnetic_atom": 0}, {"order": "spins opposed in half of the Mn–Mn pairs at 4.68 Å and half at 5.70 Å", "energy_meV_per_magnetic_atom": 1.3}, {"order": "spins opposed in none of the Mn–Mn pairs at 4.68 Å and half at 5.70 Å", "energy_meV_per_magnetic_atom": 2.6}]}, "ground_state": {"method": "r²SCAN+U", "program": "dft", "energy_above_hull_meV_per_atom": 72}, "notes_on_the_results": {"notes": ["By their coarse meshes of k-points, the list's energies can be several meV off.", "Spins are opposed in all of the Mn–Mn pairs at 4.68 Å and in half at 5.70 Å. The spins form (111) layers 1.6 Å apart, two up and two down.", "This is the lowest state found from eight collinear starts. The list's distances and energies, per Mn, are from rougher runs with fewer k-points, on the structure relaxed from parallel spins. With the full k-points, and relaxed only where that promised a gain, this state lies 0.6 meV per Mn below parallel spins. Relaxing this order promised next to no gain, so its structure is the one to which the parallel start relaxed. The list leaves out further states, from +5.3 up."]}}